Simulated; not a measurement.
{"formula": "AsP3", "space_group": "Cm", "property": "second-order optical susceptibility", "method": {"name": "r²SCAN perturbation theory to third order, for the electrons at low frequency with the ions held, on the structure from r²SCAN+rVV10", "program": "The DFT code, with our own scripts for the figures over directions", "known_error": "The error of these figures isn't known, since our tests against measurement counted no such run."}, "notes": ["The response has local fields but no excitons, and keeps r²SCAN's own gap, which is about 0.3 eV on its k-mesh, though a mesh can miss the band edges."], "caution": "Some of these results are doubtful; see the notes after them.", "structure": {"cell": {"a": 10.798, "b": 3.388, "c": 4.524, "beta": 91.86}, "sites": [["As", "2a", 0, 0, 0], ["P", "2a", 0.209, 0, 0.1915], ["P", "2a", 0.5108, 0, 0.6492], ["P", "2a", 0.708, 0, 0.5155]], "relaxed_in": "r²SCAN+rVV10", "starting_structure": "a calculated one from the Alexandria database"}, "values": {"powder_d_pm_per_V": null, "largest_d_with_pump_and_harmonic_polarised_alike_pm_per_V": null}, "ground_state": {"method": "r²SCAN+rVV10", "program": "dft", "energy_above_hull_meV_per_atom": 29, "magnetic_order": "none"}, "notes_on_the_results": {"notes": ["This run failed a check, so its figures are only in these notes, as calculated, and aren't given as values. In r²SCAN+rVV10 the gap is only 0.10 eV, under our limit of 0.3 eV, below which a response of third order may be far off. In r²SCAN+rVV10 the least direct gap is only 0.10 eV, under our limit of 0.7 eV, below which a response of third order depends strongly on the gap, and may not be converged.", "d = χ⁽²⁾/2 in pm/V, with x along a, y along b and z normal to both: d₃₁ = +9343, d₃₃ = +6459, d₃₂ = +2132, d₁₃ = −1025, d₁₁ = −378, d₁₂ = −15.9, and symmetry gives the rest.", "Kurtz and Perry's root mean square over orientations, as for a powder, is 7628 pm/V. With the pump and its harmonic polarised alike, d reaches 13471 pm/V, at θ = 48° from z and φ = 180° from x.", "The electrons' refractive index at low frequency is 3.129 for light polarised at θ = 87° from z and φ = 0° from x; 3.634 along b; 4.722 along c (x lies along a, and z is normal to a and b). Miller's ratio, the powder's d over the cube of the mean susceptibility of 14.1, is 2.724 pm/V. The run bounds its own numerical error at 1.34 pm/V in an entry of d.", "The remaining notes are on the crystal's structure and ground state.", "In r²SCAN+rVV10, a gap as narrow as this crystal's is often half the real one, or less."]}, "run_times": {"this_property": ["r²SCAN DFPT Raman tensors and χ⁽²⁾ with their ground state (4 atoms, 245 k-points, 2,156-point k-mesh for the density and further k-points of its own for the field's response): 8.6 min on 16 vCPUs (Intel Xeon)."]}}